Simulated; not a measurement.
{"formula": "MnPd6Zn5", "space_group": "Cmmm", "property": "Bader charges", "method": {"name": "r²SCAN, with Bader's analysis of the density", "program": "our DFT code", "known_error": "In our tests on over 100 crystals, our DFT code's and VASP's mean charges of an element differed by 0.01 e in the median, and by about 0.3 e at most, in perchlorates, where our DFT code's match a calculation with all the electrons."}, "notes": ["Sites are numbered by element in the order of the structure's list, and are given only where an element's atoms differ by 0.05 e or more.", "A Bader charge is not an oxidation state: in a salt it's usually smaller, and in an alloy it also counts how the atoms share the space.", "Our own script averages the atoms' charges, and gives any maximum of the density on a bond between two like atoms of a non-metal or metalloid to those atoms.", "Electrons between the atoms, as in an electride, count as an atom's unless the density has a maximum there.", "The remaining notes are on the crystal's structure and ground state.", "r²SCAN can give a metal moments that are too large, or that the real one lacks, and can choose the wrong order."], "values": {"mean_charges_e": {"Mn": 0.89, "Pd": -0.52, "Zn": 0.45}, "charges_of_unlike_sites_e": {"Pd1": -0.55, "Pd2": -0.5}, "mean_basin_volumes_Å3": {"Mn": 10.8, "Pd": 16.9, "Zn": 11.4}}, "structure": {"cell": {"a": 4.09, "b": 12.263, "c": 6.742}, "sites": [["Mn", "2a", 0, 0, 0], ["Pd", "4l", 0, 0.5, 0.255], ["Pd", "8n", 0, 0.168, 0.2521], ["Zn", "2d", 0, 0, 0.5], ["Zn", "4i", 0, 0.3347, 0], ["Zn", "4j", 0, 0.3341, 0.5]], "relaxed_in": "r²SCAN", "starting_structure": "a calculated one from the Alexandria database"}, "ground_state": {"method": "r²SCAN", "program": "our DFT code", "energy_above_hull_meV_per_atom": 7, "magnetic_order": "antiferromagnetic"}, "run_times": {"this_property": ["Our DFT code, r²SCAN single point with Bader charges (24 atoms, 288 k-points, spin-polarised): 75 s on 16 vCPUs (AMD EPYC)."]}}